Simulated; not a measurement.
{"formula": "YScTeS", "space_group": "R3m", "property": "optical response and colour of a metal", "method": {"name": "r²SCAN", "program": "dft", "known_error": "In our tests on 21 metals, its reflectance near 633 nm missed the measured one by 4 percentage points in the median, but by 19 to 28 in copper, TiN and AuAl₂, and in an earlier test by 38 in VN."}, "notes": ["The spectrum is that of independent particles, without local fields or spin–orbit coupling. The free electrons' damping isn't calculated, but taken as 0.1 eV. The transitions between bands are smeared by 0.1 eV, and their lifetimes, which would smooth peaks and dips, are left out.", "A reflectance is a flat surface's at normal incidence, and the colour is that of its mirror reflection in daylight. They and ε are means over polarisations. The film is free-standing and has that mean ε, and the sunlight is AM1.5G. The sphere is far smaller than the wavelength, and a value for a range is a mean over photon energy. The dip is the lowest clear local minimum from 390 to 750 nm, and its place is only rough."], "caution": "Some of these results are doubtful; see the notes after them.", "structure": {"cell": {"a": 3.914, "c": 20.891}, "sites": [["Y", "3a", 0, 0, 0], ["Sc", "3a", 0, 0, 0.196], ["Te", "3a", 0, 0, 0.4344], ["S", "3a", 0, 0, 0.5957]], "relaxed_in": "r²SCAN", "starting_structure": "a calculated one from the Alexandria database"}, "values": {"unscreened_plasma_energy_of_free_electrons_eV": null, "polarisation_of_plasmon_and_onset": "none, as they are those of the mean ε", "lowest_plasmon_eV": null, "interband_onset_eV": null, "reflectance_percent": {"450 nm": 29, "550 nm": 35, "633 nm": 45, "650 nm": 45}, "permittivity_at_633_nm": {"ε1": 1.9, "ε2": 12}, "dip_in_reflectance": {"wavelength_nm": 460, "reflectance_percent": 28}, "interband_ε2": {"0.5 eV": 64, "0.75 eV": 46, "1 eV": 24, "1.25 eV": 19, "1.5 eV": 15, "2 eV": 12, "3 eV": 7.0, "5 eV": 6.2}, "colour_CIELAB": {"L*": 68, "a*": 7, "b*": 11, "C*": 13}, "sunlight_absorbed_by_an_opaque_piece_percent": 53, "daylight_through_a_10_nm_film_percent": 44, "width_of_hyperbolic_range_eV": 0.0, "absorption_of_a_small_sphere_in_water_um2_per_um3": {"400 to 700 nm": 21, "700 to 1350 nm": 8.0}, "mean_interband_ε2_from_800_to_2500_nm": 32}, "ground_state": {"method": "r²SCAN", "program": "dft", "energy_above_hull_meV_per_atom": 61, "magnetic_order": "none"}, "notes_on_the_results": {"notes": ["In this method it is a semimetal, whose few free carriers depend on how the Fermi level is smeared. Their plasma energy comes out about 1.1 eV (1.3 across c and 0.8 along c), which is too rough to count as a value, and the plasmon gets none either.", "Up to 8 eV, the mean ε₂ of the transitions between bands has local peaks of 66 at 0.6 eV and 9.2 at 3.6 eV. It is already over 1 at 0.3 eV, the lowest energy that is looked at, so no onset is given.", "At 633 nm, by axis, ε is −1.4 + 8.6i across c and 8.5 + 18i along c. Depending on the polarisation, it reflects 43% across c and 47% along c, a contrast of 4 points.", "Between 0.5 and 5 eV, a small sphere of it in water absorbs with its most prominent peak at 2.20 eV, where its cross-section for each volume is 25 μm² per μm³ and ε is −0.04 + 5.6i for the polarisation that absorbs most. By 5 eV that cross-section has risen further, to 49. The sphere's plasmon needs ε₁ near −3.5 and a small ε₂.", "From 0.69 eV to 2.15 eV, ε₁ is negative for one polarisation and positive for another, and that is the widest of several such stretches. But to count as hyperbolic it has to be larger in size than ε₂ in both, and no such range is 0.05 eV wide. Within that stretch it comes nearest at 0.96 eV, where ε is −11 + 29i across c and 13 + 21i along c."]}, "run_times": {"this_property": ["r²SCAN single point with independent-particle optics (4 atoms, 784 k-points, 60 bands, k·p interpolation between the k-points): 44 s on 4 vCPUs (AMD EPYC)."]}}